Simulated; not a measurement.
{"property": "binding energies and charge levels of a defect pair", "host": "4H-SiC", "formula": "SiC", "space_group": "P6_3mc", "defect": "P on a site of C next to Si on a site of C", "symbol": "P_C–Si_C", "method": "The defects' values and the gaps are calculated by DFT, and not measured. The main ones are the hybrid HSE06's, with r²SCAN's beside them where those were obtained. The program is the DFT code, a plane-wave PAW code, at 420 eV, with one mean-value k-point in each supercell. In every functional the cell is held at r²SCAN's lattice, and the host's sites and the distances between them are r²SCAN's. At each charge r²SCAN relaxed many starts in the small cell (sites, bonds made or broken, spins and random moves), and the best of those in the main cell. HSE06 then relaxed the best few at the charges that might be stable, with further starts where a carrier might settle on one atom. In the main cell the lowest states' energies add r²SCAN's change from that k-point to a 2×2×2 mesh. Charged cells have Kumagai and Oba's correction (Phys. Rev. B 89, 195205), by our own code, with the static permittivity. Band edges are the perfect crystal's in the same functional, a hybrid's from a coarse mesh plus r²SCAN's change to a fine one, and they aren't shifted to the measured gap. As a check of the size, r²SCAN's lowest structures were relaxed again in the large cell. There is no spin–orbit coupling, dispersion term or vibrational energy. Each run's spin is collinear and fixed. Open shells with no net spin were tried only on dangling bonds in a covalent crystal, or where some moments had turned over by themselves. Holes on separate anions were mostly tried only with parallel spins, so their net spin is undecided.", "known_error": "Against 60 measured levels of pairs, most of them in Si and none a deep one in an oxide, this method's HSE06 missed by 0.09 eV on average and by at most 0.42, so close levels or spins may be in the wrong order, and 14 of the 60 came out metastable or at or beyond a band's edge. Against 18 measured binding energies HSE06 missed by 0.21 eV on average and by at most 0.74, nearly always binding too strongly. Other functionals' values weren't checked against measurements. Levels in wide-gap oxides and nitrides are probably less sure, since they move with the share of exact exchange. The large cell moved about 95% of r²SCAN's levels and bindings by 0.09 eV or less, though it tends to move a layered host's further. Searching 61 defects again, with three times the random moves, found a lower state in HSE06 for 5 of them, by 0.2 to 0.5 eV, and at 7 of 183 stable charges.", "definitions": "The two parts are nearest neighbours of their kinds of site, and an interstitial lies beside its partner or on an atom beside it. A binding energy is the separate parts' energy less the pair's, so it's positive where they attract. At a fixed charge the parts share it in the cheapest way that their counted states allow, which may leave a hole (h⁺) or an electron (e⁻) to the crystal. At a given Fermi level each has its own stable charge, and electrons come and go at that level. A neutral defect is the lowest of its neutral state and its charged ones with their carriers given to the crystal, at the band's edge or self-trapped. Each charge has the lowest sites, shape and spin that were found for it, so a level may join states on unlike sites. Levels are thermodynamic. Stable charges, structures and unlabelled values are HSE06's. A level at or just beyond an edge is of a localised state, and may lie inside the real gap, above all where HSE06's is too narrow. Another functional's values are for the same charges, from its own valence band, and may lie outside its own gap. They're left out where no such state was obtained in it, or its lowest isn't counted. A state isn't counted if a carrier has over 30% of its weight spread on the far half of the atoms, so shallow, hydrogen-like levels are missing, and such a donor or acceptor shows as charged across the gap. Nor is one in which the host breaks down at an extreme charge, by joining its anions with more holes than the parts bring or by further atoms leaving their sites, though most that have a milder charge's shape do count, as do most pairs with v_O at +2. Such states weren't searched in full. A state's energy is its cell's less the perfect cell's, with its electrons exchanged at the valence band's top and no reservoir for its atoms. Its nearest atoms are in Å from its middle. An atom's moment is the spin in its share of the cell, which can be a neighbour's dangling bond's. A small v is a vacancy.", "notes_with_values_in_HSE06_unless_they_name_another_method": [], "band_gap_eV": {"HSE06": 3.14, "r2SCAN": 2.6}, "binding_energies": {"at_fixed_charge": [{"reaction": "P_C(+1) + Si_C(+1) → P_C–Si_C(+2)", "binding_eV": {"HSE06": -0.24, "r2SCAN": -0.24, "r2SCAN_in_the_large_cell": -0.22}}, {"reaction": "P_C(+1) + Si_C(0) → P_C–Si_C(+1)", "binding_eV": {"HSE06": -0.01, "r2SCAN": 0.0, "r2SCAN_in_the_large_cell": 0.04}}], "by_fermi_level_in_HSE06": [{"fermi_level": "the valence band's top", "reaction": "P_C(+1) + Si_C(+1) → P_C–Si_C(+2)", "binding_eV": {"HSE06": -0.24}}, {"fermi_level": "mid-gap", "reaction": "P_C(+1) + Si_C(0) → P_C–Si_C(+1)", "binding_eV": {"HSE06": -0.01}}, {"fermi_level": "the conduction band's bottom", "reaction": "P_C(+1) + Si_C(0) → P_C–Si_C(+1)", "binding_eV": {"HSE06": -0.01}}], "between_neutral_defects_in_HSE06": {"binding_eV": {"HSE06": -0.01}, "with_their_carriers_in_the_crystal": ["P_C–Si_C(+1)", "P_C(+1)"]}, "further_apart_in_r2SCAN": {"charge": 1, "about": "Some pairings beyond nearest neighbours, on the nearest pair's kinds of site, each relaxed once at its spin, with no search. A negative energy means that it's bound more strongly.", "pairings": [{"sites_apart_Å": 4.35, "energy_above_the_nearest_pair_eV": {"r2SCAN": 0.02}}, {"sites_apart_Å": 4.35, "energy_above_the_nearest_pair_eV": {"r2SCAN": 0.05}}, {"sites_apart_Å": 4.36, "energy_above_the_nearest_pair_eV": {"r2SCAN": -0.04}}]}}, "stable_charges_in_HSE06": [2, 1], "charge_transition_levels": [{"transition": "(+2/+1)", "above_valence_band_eV": {"HSE06": 0.07, "r2SCAN": -0.19, "r2SCAN_in_the_large_cell": -0.18}, "below_conduction_band_in_HSE06_eV": 3.07}], "parts_alone": {"P_C": {"stable_charges_in_HSE06": [1], "charge_transition_levels": []}, "Si_C": {"stable_charges_in_HSE06": [1, 0], "charge_transition_levels": [{"transition": "(+1/0)", "above_valence_band_eV": {"HSE06": 0.3, "r2SCAN": 0.05, "r2SCAN_in_the_large_cell": 0.07}, "below_conduction_band_in_HSE06_eV": 2.84}]}}, "states": [{"method": "HSE06, with r²SCAN's change to the finer mesh in its energy", "charge": 4, "stable_for_fermi_levels_eV": null, "net_spin_μB": 1, "structure": "One P lies on a 4-fold site of C, with 4 Si at 2.16 to 2.24 Å. One Si lies on a 4-fold site of C, with 4 Si at 2.17 to 2.40 Å. Those two atoms are 2.83 Å apart. Its largest moments, in μB, are 0.21 on Si.", "energy_eV": {"HSE06": -884.877}, "of_which_Kumagai_Oba_correction_eV": 2.913}, {"method": "HSE06, with r²SCAN's change to the finer mesh in its energy", "charge": 3, "stable_for_fermi_levels_eV": null, "net_spin_μB": 0, "structure": "One P lies on a 4-fold site of C, with 5 Si at 2.16 to 2.72 Å. One Si lies on a 4-fold site of C, with 4 Si at 2.17 to 2.42 Å and 1 P at 2.72 Å. Those two atoms are 2.72 Å apart.", "energy_eV": {"HSE06": -885.819}, "of_which_Kumagai_Oba_correction_eV": 1.78}, {"method": "HSE06, with r²SCAN's change to the finer mesh in its energy", "charge": 2, "stable_for_fermi_levels_eV": [0.0, 0.07], "net_spin_μB": 1, "structure": "One P lies on a 4-fold site of C, with 4 Si at 2.15 to 2.18 Å. One Si lies on a 4-fold site of C, with 4 Si at 2.16 to 2.25 Å. Those two atoms are 3.01 Å apart. Its largest moments, in μB, are 0.27 on Si and 0.15 on Si.", "energy_eV": {"HSE06": -886.239}, "of_which_Kumagai_Oba_correction_eV": 0.874, "nearest_atoms": ["P 0.00 -0.85 -1.24", "Si 0.00 0.85 1.24", "Si 0.00 1.27 -0.88", "Si 1.77 -1.86 -0.54", "Si -1.77 -1.87 -0.54", "Si -1.80 -0.11 1.98", "Si 1.80 -0.09 2.00", "Si 0.00 -0.86 -3.42", "Si 0.01 2.98 1.97"]}, {"method": "HSE06, with r²SCAN's change to the finer mesh in its energy", "charge": 1, "stable_for_fermi_levels_eV": [0.07, 3.14], "net_spin_μB": 0, "structure": "One P lies on a 4-fold site of C, with 4 Si at 2.13 to 2.15 Å. One Si lies on a 4-fold site of C, with 4 Si at 2.14 to 2.16 Å. Those two atoms are 3.11 Å apart.", "energy_eV": {"HSE06": -886.165}, "of_which_Kumagai_Oba_correction_eV": 0.281, "nearest_atoms": ["P 0.00 -0.89 -1.27", "Si 0.00 0.89 1.27", "Si 0.00 1.20 -0.85", "Si 1.76 -1.88 -0.53", "Si 0.00 -0.89 -3.43", "Si 1.77 -0.11 1.99", "Si 0.00 2.92 2.00", "Si -1.76 -1.88 -0.53", "Si -1.77 -0.11 1.98"]}], "search": {"charges_tried": [-1, 0, 1, 2, 3, 4, 5], "r2SCAN_relaxations_in_the_small_cell": 322, "r2SCAN_relaxations_in_the_main_cell": 24, "HSE06_relaxations": 7}, "host_crystal": {"lattice": "relaxed in r²SCAN", "primitive_cell_Å": ["3.0775 0.0000 0.0000", "-1.5388 2.6652 0.0000", "0.0000 0.0000 10.0765"], "atoms_Å": ["Si 0.0000 0.0000 10.0762", "Si 0.0000 0.0000 5.0380", "Si 0.0000 1.7768 2.5194", "Si 1.5388 0.8884 7.5577", "C 0.0000 0.0000 1.8885", "C 0.0000 0.0000 6.9268", "C 0.0000 1.7768 4.4143", "C 1.5388 0.8884 9.4526"], "static_permittivity_in_r2SCAN_xx_yy_zz": [9.7, 9.7, 10.4], "supercells": {"small": {"atoms": 96, "nearest_image_Å": 10.7}, "main": {"atoms": 160, "nearest_image_Å": 12.3, "matrix": [[0, 4, 0], [2, -1, -1], [-5, -2, 0]], "k_point": [0.188, 0.145, 0.25]}, "large": {"atoms": 320, "nearest_image_Å": 15.9}}}, "run_times": ["search of many r²SCAN relaxations, four at a time, in the small cell, 10 runs (96 atoms): 415 to 909 s each on 16 vCPUs (AMD EPYC).", "r²SCAN relaxation, in the main cell, 28 runs: 28 to 134 s each on 8 vCPUs (AMD EPYC, Intel Xeon).", "HSE06 band edges, in the primitive cell (8 atoms): 8 s on 32 vCPUs (AMD EPYC).", "r²SCAN band edges, in the primitive cell, 2 runs (8 atoms): 6 to 10 s each on 32 vCPUs (AMD EPYC).", "HSE06 relaxation, in the main cell, 8 runs: 5 to 11 s each on one H100.", "r²SCAN single point, in the main cell on 2×2×2 k-points, 21 runs: 27 to 91 s each on 16 vCPUs (AMD EPYC, Intel Xeon).", "r²SCAN single point, in the main cell, 6 runs: 21 to 57 s each on 8 vCPUs (AMD EPYC).", "r²SCAN relaxation, in the large cell: 31 s on 32 vCPUs (AMD EPYC).", "r²SCAN relaxation, in the large cell, 2 runs: 4 to 6 s each on one H100."]}